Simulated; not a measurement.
{"series": "Loss of OEt from M(OEt)2 as a radical, in the gas", "what_changes": "the central atom, M", "about": "These values are gathered from the members' own records, and the series may have further members that aren't given here. A pair of members is compared in the methods that have both. The methods disagree on it if two put it in opposite orders, each by more than any stated margin, and it's otherwise too close to tell if one is within that margin. Signs are counted likewise. A percentage is null where the mean size is within the margin. Agreement between methods doesn't show that they're right.", "quantities": [{"quantity": "the reaction's enthalpy at 298 K, in kJ/mol", "methods_and_checks": ["Single points, in Gaussian bases, on PBE0-D3(BJ) structures, with shared vibrational and spin–orbit terms. CCSD(T) is in a triple-zeta basis, with MP2's correction to quadruple zeta. A member may never have been made. The check that follows covers only the members that are marked as within it. On 36 measured main-group bond enthalpies (nearly all to H, halogens or alkyls, and none of them to Ga or In), ωB97M-V is off by a mean of 10 kJ/mol (3.1%), and passes the marks that were set beforehand."], "members": [{"member": "Be(OEt)2", "ωB97M-V": 513.3, "PBE0-D3(BJ)": 482.5, "r²SCAN-D4": 476.1, "ωB97M(2)": 502.3, "CCSD(T)": 516.9}, {"member": "Mg(OEt)2", "ωB97M-V": 391.5, "PBE0-D3(BJ)": 361.2, "r²SCAN-D4": 361.6, "ωB97M(2)": 378.0, "CCSD(T)": 401.0}, {"member": "Ca(OEt)2", "ωB97M-V": 399.9, "PBE0-D3(BJ)": 372.7, "r²SCAN-D4": 378.4, "ωB97M(2)": 390.3, "CCSD(T)": 406.8}, {"member": "Sr(OEt)2", "ωB97M-V": 379.7, "PBE0-D3(BJ)": 353.9, "r²SCAN-D4": 358.2, "ωB97M(2)": 371.0, "CCSD(T)": 384.7}, {"member": "Ba(OEt)2", "ωB97M-V": 387.7, "PBE0-D3(BJ)": 364.0, "r²SCAN-D4": 368.2, "ωB97M(2)": 378.5, "CCSD(T)": 384.1}, {"member": "Zn(OEt)2", "ωB97M-V": 343.8, "PBE0-D3(BJ)": 326.2, "r²SCAN-D4": 326.4, "ωB97M(2)": 353.5, "CCSD(T)": 367.4}, {"member": "Cd(OEt)2", "ωB97M-V": 279.6, "PBE0-D3(BJ)": 258.0, "r²SCAN-D4": 256.2, "ωB97M(2)": 283.2, "CCSD(T)": 288.7}, {"member": "Ge(OEt)2", "ωB97M-V": 381.2, "PBE0-D3(BJ)": 366.7, "r²SCAN-D4": 368.2, "ωB97M(2)": 393.0, "CCSD(T)": 391.9}, {"member": "Sn(OEt)2", "ωB97M-V": 337.8, "PBE0-D3(BJ)": 324.1, "r²SCAN-D4": 326.4, "ωB97M(2)": 349.1, "CCSD(T)": 349.3}, {"member": "Pb(OEt)2", "ωB97M-V": 266.0, "PBE0-D3(BJ)": 255.9, "r²SCAN-D4": 258.6, "ωB97M(2)": 278.6, "CCSD(T)": 280.4}, {"member": "S(OEt)2", "ωB97M-V": 264.0, "PBE0-D3(BJ)": 249.1, "r²SCAN-D4": 243.1, "ωB97M(2)": 270.3, "CCSD(T)": 269.5}, {"member": "Se(OEt)2", "ωB97M-V": 233.8, "PBE0-D3(BJ)": 224.8, "r²SCAN-D4": 221.2, "ωB97M(2)": 247.6, "CCSD(T)": 245.7}, {"member": "Te(OEt)2", "ωB97M-V": 229.5, "PBE0-D3(BJ)": 220.5, "r²SCAN-D4": 216.3, "ωB97M(2)": 242.9, "CCSD(T)": 243.4}], "agreement": {"margin": 4.0, "all methods": {"on_each_member's_sign": {"agree": 13, "disagree": 0}, "on_each_pair's_order": {"agree": 67, "disagree": 3, "too_close_to_tell": 8}}, "PBE0-D3(BJ) against ωB97M-V": {"on_each_member's_sign": {"agree": 13, "disagree": 0}, "on_each_pair's_order": {"agree": 71, "disagree": 1, "too_close_to_tell": 6}, "mean_difference": -19.1, "mean_absolute_difference_as_percent_of_the_mean_size": 5.6, "mean_absolute_difference_in_changes_between_members_as_percent_of_their_mean_size": 10.0}, "r²SCAN-D4 against ωB97M-V": {"on_each_member's_sign": {"agree": 13, "disagree": 0}, "on_each_pair's_order": {"agree": 70, "disagree": 1, "too_close_to_tell": 7}, "mean_difference": -19.1, "mean_absolute_difference_as_percent_of_the_mean_size": 5.6, "mean_absolute_difference_in_changes_between_members_as_percent_of_their_mean_size": 9.9}, "ωB97M(2) against ωB97M-V": {"on_each_member's_sign": {"agree": 13, "disagree": 0}, "on_each_pair's_order": {"agree": 72, "disagree": 2, "too_close_to_tell": 4}, "mean_difference": 2.35, "mean_absolute_difference_as_percent_of_the_mean_size": 3.1, "mean_absolute_difference_in_changes_between_members_as_percent_of_their_mean_size": 13.2}, "CCSD(T) against ωB97M-V": {"on_each_member's_sign": {"agree": 13, "disagree": 0}, "on_each_pair's_order": {"agree": 72, "disagree": 1, "too_close_to_tell": 5}, "mean_difference": 9.38, "mean_absolute_difference_as_percent_of_the_mean_size": 2.9, "mean_absolute_difference_in_changes_between_members_as_percent_of_their_mean_size": 7.7}}}, {"quantity": "the length of the bond that breaks, in Å", "methods_and_checks": ["Relaxed in PBE0-D3(BJ), in the DFT code. On 33 measured gas-phase bond lengths, PBE0-D3(BJ) is off by a mean of 0.009 Å (0.5%), and passes the marks that were set beforehand."], "members": [{"member": "Be(OEt)2", "PBE0-D3(BJ)": 1.413}, {"member": "Mg(OEt)2", "PBE0-D3(BJ)": 1.758}, {"member": "Ca(OEt)2", "PBE0-D3(BJ)": 2.025}, {"member": "Sr(OEt)2", "PBE0-D3(BJ)": 2.152}, {"member": "Ba(OEt)2", "PBE0-D3(BJ)": 2.253}, {"member": "Zn(OEt)2", "PBE0-D3(BJ)": 1.757}, {"member": "Cd(OEt)2", "PBE0-D3(BJ)": 1.965}, {"member": "Ge(OEt)2", "PBE0-D3(BJ)": 1.794}, {"member": "Sn(OEt)2", "PBE0-D3(BJ)": 1.987}, {"member": "Pb(OEt)2", "PBE0-D3(BJ)": 2.091}, {"member": "S(OEt)2", "PBE0-D3(BJ)": 1.628}, {"member": "Se(OEt)2", "PBE0-D3(BJ)": 1.777}, {"member": "Te(OEt)2", "PBE0-D3(BJ)": 1.944}]}]}